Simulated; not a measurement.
{"formula": "YMgPd5Si2", "space_group": "P4/mmm", "property": "optical response and colour of a metal", "method": {"name": "r²SCAN", "program": "dft", "known_error": "In our tests on 21 metals, its reflectance near 633 nm missed the measured one by 4 percentage points in the median, but by 19 to 28 in copper, TiN and AuAl₂, and in an earlier test by 38 in VN."}, "notes": ["The spectrum is that of independent particles, without local fields or spin–orbit coupling. The free electrons' damping isn't calculated, but taken as 0.1 eV. The transitions between bands are smeared by 0.1 eV, and their lifetimes, which would smooth peaks and dips, are left out.", "A reflectance is a flat surface's at normal incidence, and the colour is that of its mirror reflection in daylight. They and ε are means over polarisations. The film is free-standing and has that mean ε, and the sunlight is AM1.5G. The sphere is far smaller than the wavelength, and a value for a range is a mean over photon energy.", "The lowest plasmon is taken as the first energy at which ε₁ rises through zero with an ε₂ under 2, or under 5 if that zero is sharp. The strongest peak of energy loss can lie far higher. Over 8 eV ε₁ often grazes zero, so the plasmon can be many eV wide, and another zero could have counted. Its energy hasn't been tested against measurement."], "values": {"unscreened_plasma_energy_of_free_electrons_eV": 3.91, "least_unscreened_plasma_energy_over_polarisations_eV": 2.98, "polarisation_of_plasmon_and_onset": "across c", "lowest_plasmon_eV": 13.3, "interband_onset_eV": null, "reflectance_percent": {"450 nm": 58, "550 nm": 62, "633 nm": 61, "650 nm": 62}, "permittivity_at_633_nm": {"ε1": -4.4, "ε2": 26}, "interband_ε2": {"0.5 eV": 29, "0.75 eV": 25, "1 eV": 33, "1.25 eV": 26, "1.5 eV": 34, "2 eV": 25, "3 eV": 11, "5 eV": 7.1}, "plasmonic_quality_−ε1/ε2_at_633_nm": 0.17, "colour_CIELAB": {"L*": 82, "a*": -1, "b*": 3, "C*": 3}, "sunlight_absorbed_by_an_opaque_piece_percent": 41, "daylight_through_a_10_nm_film_percent": 19, "width_of_hyperbolic_range_eV": 0.0, "absorption_of_a_small_sphere_in_water_um2_per_um3": {"400 to 700 nm": 15, "700 to 1350 nm": 4.1}, "mean_interband_ε2_from_800_to_2500_nm": 29}, "structure": {"cell": {"a": 4.108, "c": 8.853}, "sites": [["Y", "1a", 0, 0, 0], ["Mg", "1b", 0, 0, 0.5], ["Pd", "1c", 0.5, 0.5, 0], ["Pd", "4i", 0, 0.5, 0.2383], ["Si", "2h", 0.5, 0.5, 0.3709]], "relaxed_in": "r²SCAN", "starting_structure": "a calculated one from the Alexandria database"}, "ground_state": {"method": "r²SCAN", "program": "dft", "energy_above_hull_meV_per_atom": 89, "magnetic_order": "none"}, "notes_on_the_results": {"notes": ["The free electrons' plasma energy is 3.91 eV (4.3 across c and 3.0 along c). The plasmon is given for light polarised across c, where the crystal conducts best. That polarisation's ε₁ first rises through zero at 0.80 eV, but with an ε₂ of 32 that is too damped to count as a plasmon. The lowest zero that is sharp, or has little loss, is the plasmon at 13.30 eV.", "Up to 8 eV, the mean ε₂ of the transitions between bands has local peaks of 34 at 1.0 eV and 34 at 1.6 eV. For light polarised across c, the ε₂ of the transitions between bands is already over 1 at 0.3 eV, the lowest energy that is looked at, so no onset is given. A clear window, in which it stays under 1 just above the plasmon, is looked for only where the plasmon lies under 5 eV.", "At 633 nm, depending on the polarisation, it reflects 62% across c and 58% along c, a contrast of 4 points.", "The absorption of a small sphere of it in water has no strong, clear peak between 0.5 and 5 eV, but rises to 70 μm² per μm³ by 5 eV. The sphere's plasmon needs ε₁ near −3.5 and a small ε₂.", "From 0.49 eV to 0.80 eV, ε₁ is negative for one polarisation and positive for another, and that is the widest of several such stretches. But to count as hyperbolic it has to be larger in size than ε₂ in both, and no such range is 0.05 eV wide. Within that stretch it comes nearest at 0.63 eV, where ε is −20 + 32i across c and 15 + 25i along c."]}, "run_times": {"this_property": ["r²SCAN single point with independent-particle optics (9 atoms, 384 k-points, 192-point k-mesh for the optics, 135 bands, k·p interpolation between the k-points): 85 s on 4 vCPUs (Intel Xeon)."]}}